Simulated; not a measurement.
{"formula": "Ge3Si13", "space_group": "P1", "property": "Bader charges", "method": {"name": "r²SCAN, with Bader's analysis of the density", "program": "our DFT code", "known_error": "In our tests on over 100 crystals, our DFT code's and VASP's mean charges of an element differed by 0.01 e in the median, and by about 0.3 e at most, in perchlorates, where our DFT code's match a calculation with all the electrons."}, "notes": ["Sites are numbered by element in the order of the structure's list, and are given only where an element's atoms differ by 0.05 e or more.", "A Bader charge is not an oxidation state: in a salt it's usually smaller, and in an alloy it also counts how the atoms share the space.", "Our own script averages the atoms' charges, and gives any maximum of the density on a bond between two like atoms of a non-metal or metalloid to those atoms."], "structure": {"cell": {"a": 6.714, "b": 10.254, "c": 10.255, "alpha": 81.78, "beta": 70.9, "gamma": 83.74}, "sites": [["Ge", "1a", 0, 0, 0], ["Ge", "1a", 0.0008, 0.3736, 0.8759], ["Ge", "1a", 0.3724, 0.6059, 0.046], ["Ge", "1a", 0.5001, 0.8155, 0.062], ["Ge", "1a", 0.8728, 0.6736, 0.3581], ["Ge", "1a", 0.8739, 0.5506, 0.7305], ["Si", "1a", 0.0004, 0.2499, 0.2506], ["Si", "1a", -0.0003, 0.8787, 0.3754], ["Si", "1a", 0.0002, 0.755, 0.7478], ["Si", "1a", 0.0025, 0.498, 0.4966], ["Si", "1a", 0.3723, 0.8614, 0.2995], ["Si", "1a", 0.3725, 0.7369, 0.6708], ["Si", "1a", 0.3736, 0.1109, 0.5464], ["Si", "1a", 0.3746, 0.2329, 0.1717], ["Si", "1a", 0.3747, 0.4839, 0.4215], ["Si", "1a", 0.378, 0.9884, 0.9176], ["Si", "1a", 0.3794, 0.3597, 0.7941], ["Si", "1a", 0.4931, 0.6882, 0.4384], ["Si", "1a", 0.4962, 0.5636, 0.8082], ["Si", "1a", 0.499, 0.0631, 0.3134], ["Si", "1a", 0.5004, 0.1896, 0.9363], ["Si", "1a", 0.5008, 0.3127, 0.5613], ["Si", "1a", 0.5001, 0.4338, 0.1894], ["Si", "1a", 0.5002, 0.9393, 0.6854], ["Si", "1a", 0.8718, 0.1713, 0.857], ["Si", "1a", 0.8725, 0.0487, 0.2369], ["Si", "1a", 0.8722, 0.4203, 0.1126], ["Si", "1a", 0.8739, 0.9249, 0.6084], ["Si", "1a", 0.8748, 0.2968, 0.4835], ["Si", "1a", 0.8776, 0.7947, 0.982], ["Si", "1a", 0.9948, 0.6234, 0.1228], ["Si", "1a", 0.9994, 0.1264, 0.6239]], "relaxed_in": "r²SCAN", "starting_structure": "a calculated one from the Open Quantum Materials Database"}, "values": {"mean_charges_e": {"Ge": -0.32, "Si": 0.07}, "charges_of_unlike_sites_e": {"Ge1": -0.38, "Ge2": -0.29, "Ge3": -0.29, "Ge4": -0.29, "Ge5": -0.37, "Ge6": -0.3, "Si1": 0.01, "Si2": 0.09, "Si3": 0.09, "Si4": 0.17, "Si5": 0.09, "Si6": 0.02, "Si7": 0.0, "Si8": 0.0, "Si9": 0.02, "Si10": 0.17, "Si11": 0.09, "Si12": 0.08, "Si13": 0.18, "Si14": 0.01, "Si15": 0.03, "Si16": 0.0, "Si17": 0.09, "Si18": 0.01, "Si19": 0.17, "Si20": 0.08, "Si21": 0.1, "Si22": 0.01, "Si23": 0.01, "Si24": 0.19, "Si25": 0.19, "Si26": 0.01}, "mean_basin_volumes_Å3": {"Ge": 23.0, "Si": 20.0}}, "ground_state": {"method": "r²SCAN", "program": "our DFT code", "energy_above_hull_meV_per_atom": 5, "magnetic_order": "none"}, "notes_on_the_results": {"notes": ["The remaining notes are on the crystal's structure and ground state.", "At its size, the gap in r²SCAN is typically 20 to 40% too narrow, by our tests, and can be under half the real one."]}, "run_times": {"this_property": ["Our DFT code, r²SCAN single point with Bader charges (32 atoms, 72 k-points): 35 s on 16 vCPUs (AMD EPYC)."]}}